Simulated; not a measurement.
{"formula": "BaCuTeF", "space_group": "P4/nmm", "property": "relaxed structure and ground state", "method": {"name": "PBEsol", "program": "VASP 6.6.1", "in_general": "The crystal is relaxed with density functional theory in VASP, a plane-wave PAW code, using PBEsol, a GGA functional, with spin. DFT starts from a learned potential's guess (PET-MAD or PET-OMat) where that lies near the starting structure, and from the starting structure too where the guess goes far. A few collinear magnetic orders are tried wherever a moment survives, and the relaxation keeps the starting symmetry unless such an order lowers it. All this is at 0 K, for perfectly ordered crystals, without zero-point energy, spin–orbit coupling, a Hubbard U or long-range dispersion forces. VASP gives the energies, forces and stresses, and our own optimiser moves the atoms and the cell, with the stress corrected for the finite cutoff.", "caveats": ["Spin–orbit coupling, which is left out, may narrow this gap. In our tests on 257 tellurides, pooled over methods from PBE and r²SCAN to hybrids and G₀W₀, it took 0.2 eV off the gap in the median, and up to 0.6."]}, "structure": {"origin_choice": 2, "cell": {"a": 4.362, "c": 9.274}, "sites": [["Ba", "2c", 0.25, 0.25, 0.3416], ["Cu", "2a", 0.75, 0.25, 0], ["Te", "2c", 0.25, 0.25, 0.8389], ["F", "2b", 0.75, 0.25, 0.5]], "relaxed_in": "PBEsol", "starting_structure": "a calculated one from the Materials Project", "before_relaxation": {"space_group": "P4/nmm", "origin_choice": 2, "cell": {"a": 4.449, "c": 9.527}, "sites": [["Ba", "2c", 0.25, 0.25, 0.3412], ["Cu", "2a", 0.75, 0.25, 0], ["Te", "2c", 0.25, 0.25, 0.8409], ["F", "2b", 0.75, 0.25, 0.5]]}}, "values": {"volume_Å3_per_atom": 22.06, "density_g_per_cm3": 6.54, "formation_energy_eV_per_atom": -1.942, "band_gap_eV": 0.85, "least_direct_gap_eV": 0.85, "magnetic_order": "none"}, "notes_on_the_results": {"notes": ["Relaxed BaCuTeF: space group P4/nmm, 8 atoms in the primitive cell, 22.06 Å³ per atom, 6.54 g/cm³", "Neighbours: Ba has 4 F at 2.63 Å and 4 Te at 3.51 Å [BaF₄Te₄ square antiprism]. Cu has 4 Te at 2.64 Å and 4 Cu at 3.08 Å [CuTe₄ tetrahedron]. Te has 4 Cu at 2.64 Å and 4 Ba at 3.51 Å. F has 4 Ba at 2.63 Å. The shortest Ba–Cu distance is 3.85 Å.", "Formation energy: −1.942 eV per atom, from bcc Ba (space group Im-3m), fcc Cu (space group Fm-3m), trigonal Te (space group P3_121) and F₂ molecules.", "Magnetism: no moments survive from a start with parallel spins.", "Band gap (PBEsol): 0.85 eV, direct, at Γ. Spin–orbit coupling, which is left out, may narrow this gap. In our tests on 257 tellurides, pooled over methods from PBE and r²SCAN to hybrids and G₀W₀, it took 0.2 eV off the gap in the median, and up to 0.6."]}, "run_times": {"this_calculation": ["VASP, PBEsol single point, 2 runs (8 atoms): 24 s (32 k-points, spin-polarised, light settings) and 33 s (128 k-points) on 16 vCPUs.", "The learned potential PET-OMat, finite-difference Hessian to precondition DFT's relaxation (8 atoms): 8 s on 4 vCPUs (AMD EPYC).", "VASP, PBEsol relaxation (8 atoms, 64 k-points, 4 steps): 68 s on 16 vCPUs (AMD EPYC).", "VASP, PBEsol single point with band energies (8 atoms, 128 k-points, bands at 100 k-points): 71 s on 16 vCPUs (Intel Xeon).", "Together these used 53 vCPU-minutes."]}}